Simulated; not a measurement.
{"formula": "Y6Se2S3", "space_group": "R-3m", "property": "orbital make-up of the electronic states", "method": {"name": "r²SCAN, with Löwdin's projections of the states", "program": "our DFT code", "known_error": "In our tests on 61 crystals, our DFT code and VASP agreed within 0.05 eV on a centre and 1 point on a share nine times in ten, but another choice of orbitals often changes a share by 10 to 60% of itself, and typically moves a centre by 0.1 eV, or by 0.3 for an early metal's d and 0.7 for a metal's p."}, "notes": ["Our DFT code projects the states on free atoms' orbitals, made orthogonal by Löwdin's method, and our own script averages over energy, so counts and shares are approximate.", "A shell's centre is the mean energy of the middle 80% of its filled states, over all its element's atoms, and its marks are the means around their 10% and 90% points. Its count includes its share of the bonds, so a formally empty shell has one too.", "Energies are from the Fermi level, and states are counted down to −17 eV. A shell may have gaps between its marks, so its centre is a mean and needn't be a level. Weight in a distant band can pull a mark far out, and the centre too.", "Densities of states are of both spins, and are converged to about 5%, except beside narrow peaks and in dips. Those at the Fermi level are averaged over about 0.1 eV, so beside a steep edge they take in its tail.", "The rest of the states lies in shells that aren't named, such as most elements' outer s, or in no orbital, as between the atoms. Most metals' empty p shells aren't projected on, so their neighbours' counts and shares take in part of that weight.", "The d shell of Y is wide enough to take in part of the neighbours' states, so its weight in the filled states and at the Fermi level can be too high.", "These states are calculated without spin–orbit coupling, which would split Se 4p.", "The remaining notes are on the crystal's structure and ground state.", "r²SCAN can give a metal moments that are too large, or that the real one lacks, and can choose the wrong order."], "caution": "The crystal's structure or ground state is in some doubt; see the notes after the results.", "values": {"filled_shells": {"Y 4d": {"electrons_per_atom": 2.1, "centre_eV": null, "lower_mark_eV": null, "upper_mark_eV": -0.3}, "Se 4p": {"electrons_per_atom": 4.6, "centre_eV": -4.95, "lower_mark_eV": -6.1, "upper_mark_eV": -3.9}, "S 3p": {"electrons_per_atom": 4.6, "centre_eV": -5.63, "lower_mark_eV": -6.7, "upper_mark_eV": -4.7}}, "states_at_the_fermi_level_per_eV_per_atom": 0.51, "mean_states_per_eV_per_atom_in_ranges_from_the_fermi_level": {"−1.5 to 0 eV": 0.39, "−0.3 to 0 eV": 0.44, "0 to 0.3 eV": 0.57, "0 to 1.5 eV": 0.62}, "shares_at_the_fermi_level_percent": {"Y 4d": 84, "S 3p": 4, "Se 4p": 3, "the rest": 10}, "states_at_the_fermi_level_per_eV_per_atom_of_its_element": {"Y 4d": 0.78, "Se 4p": 0.074, "S 3p": 0.073}}, "structure": {"cell": {"a": 3.916, "c": 58.551}, "sites": [["Y", "6c", 0, 0, 0.0812], ["Y", "6c", 0, 0, 0.1906], ["Y", "6c", 0, 0, 0.3609], ["Se", "6c", 0, 0, 0.4447], ["S", "3a", 0, 0, 0], ["S", "6c", 0, 0, 0.2788]], "relaxed_in": "r²SCAN", "starting_structure": "a calculated one from the Alexandria database"}, "ground_state": {"method": "r²SCAN", "program": "our DFT code", "energy_above_hull_meV_per_atom": 11, "magnetic_order": "ferromagnetic", "kind_of_order_is_decided_in_this_method": false}, "notes_on_the_results": {"notes": ["Part of Y 4d lies far down, among the s bands, which pull its lower mark down to −10.3 eV, and can pull its centre too, which comes out at −3.35 eV, so neither is given as a value.", "Within 1.5 eV of the Fermi level the density of states, per eV and atom and averaged over about 0.1 eV, is highest (0.92) at the upper end of that range. Within 1.5 eV of the Fermi level it is lowest (0.24) at −1.45 eV.", "The remaining notes are on the crystal's structure and ground state.", "The magnetic order is undecided, since the lowest states are too close to rank with confidence."]}, "run_times": {"this_property": ["Our DFT code, r²SCAN single point with density of states, 2 runs (11 atoms, 11×11×11 k-mesh, 19×19×19 k-mesh for the density of states, spin-polarised): 3.2 to 8.0 min each on 16 vCPUs."]}}